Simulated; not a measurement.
{"material": "CaPdCd", "space_group": "Pnma (62)", "method": "Plane-wave PAW DFT in our DFT code, on a perfect, fully ordered crystal, which may really be disordered, or stable only at another pressure or temperature. The main method, r²SCAN, relaxed it at 0 K within its space group, and searched its primitive cell for a lower electronic or magnetic state. Its Fermi surface is in r²SCAN, PBEsol, LAK (the meta-GGA of Lebeda, Aschebrock and Kümmel), HSE06 and r²SCAN with spin–orbit coupling, all from that structure and any moments, with no further search. Spin–orbit coupling is left out unless it's named. The interpolated bands were cut into sheets at a row of energies, for a thermal mean at 295 K, and Chambers's formula was summed over the electrons' semiclassical orbits on them, without magnetic breakdown. Except in any section on phonons, the scattering isn't calculated. Every state is assumed to have either the same mean free path λ or the same relaxation time, whose size then cancels from the weak-field Hall coefficient. In r²SCAN, PBEsol, LAK, HSE06 and r²SCAN with spin–orbit coupling the sheets are the program's coarser ones, since the run with the usual ones failed. The Hall tensors for assumed scattering in r²SCAN, PBEsol, LAK, HSE06 and r²SCAN with spin–orbit coupling, at 295 K, and any bands' parts of them, come instead from further runs, in which our own code summed the weak-field limit of Chambers's formula over the sheets' triangles, with no orbits. Those sheets were cut at the usual accuracy, though in r²SCAN, PBEsol, LAK, HSE06 and r²SCAN with spin–orbit coupling without the program's optional refinement.", "definitions": "The Hall tensor R is that of E = (R B) × J, and is negative for electrons. Its mean is a third of its trace. The Hall density is 1/|eR|, from that mean, and counts the carriers only for a single round pocket. ρλ is the resistivity times an equal path, and its mean is that of the mean conductivity. The Hall mobility is the size of the mean R over the mean resistivity, so in an anisotropic metal it mixes directions. It's left out where the anisotropy is extreme, or puts it above the mobility for every choice of axes. The ballistic conductance is per area of the named plane. x lies along a, y in the plane of a and b, and z at right angles to both.", "tests": "Our tests, as shares of a Hall tensor's largest component (or of 0.5e-10 m³/C, if that is more), for assumed scattering: in the main method, finer meshes and sheets moved about 4,000 metals' tensors at 0 K by a median 0.3%, about one in 100 by over 10%, and the worst by 56%. Our own sum over the triangles stands in for the orbits where the usual sheets failed, where ρλ differs over tenfold between directions, or where the tensors at 0 and 295 K lie very far apart. In PBEsol, VASP with BoltzTraP2 repeated 131 cells of up to 8 atoms within a median 2.5% for equal paths and 5% for equal times, though a tenth were over about 20% off, and the worst 73%. The finer settings moved the mean transverse magnetoresistance at 100 T nm by a median 0.3% of itself and up to 20%, where it's over 0.001%. HSE06's k-mesh is twice as coarse as the others', and neither it nor the phonons' meshes were tested.", "lab_check": "Our Hall coefficients missed their lab check, which was fixed beforehand for equal paths. In 15 nonmagnetic compounds at room temperature, two of them silicides and none an aluminide, the main method's differed from the measured ones by a median 59%, with one sign wrong, and 5 of 14 elements' signs were wrong too. For equal times the compounds' differed by 57%, with no sign wrong. With the phonons' own scattering they differed by 39%, with no sign wrong, in the 14 that gave a value. Most of the measurements are of films or were read off figures, and three doubtful ones were left out. Other studies of three of our worst misses, which we looked for only afterwards, differ from those used by up to tenfold and lie nearer to ours, so these figures may overstate our errors up to twofold.", "series": ["Crystals in Pnma with 4 Ca, 4 Cd and 4 X in the primitive cell: Hall coefficients", "Crystals in Pnma with 4 Ca, 4 Pd and 4 X in the primitive cell: Hall coefficients"], "doubts": ["Some of these results are doubtful; see the notes after them."], "with_the_phonons'_scattering": "Its phonons weren't calculated, so its stability is unchecked too.", "Hall_coefficient_at_295_K_for_assumed_scattering_1e-10_m3_C": {"r²SCAN": {"equal_mean_free_paths": {"field along a": -0.5, "field along b": -2.8, "field along c": -1.54, "mean": -1.61}, "equal_relaxation_times": {"field along a": 0.291, "field along b": -1.31, "field along c": -0.846, "mean": -0.621}}, "PBEsol": {"equal_mean_free_paths": {"field along a": -0.509, "field along b": -2.47, "field along c": -1.5, "mean": -1.5}, "equal_relaxation_times": {"field along a": -0.034, "field along b": -1.11, "field along c": -0.985, "mean": -0.711}}, "LAK": {"equal_mean_free_paths": {"field along a": -0.923, "field along b": -2.59, "field along c": -1.37, "mean": -1.63}, "equal_relaxation_times": {"field along a": -0.04, "field along b": -1.44, "field along c": -0.815, "mean": -0.766}}, "HSE06": {"equal_mean_free_paths": {"field along a": -0.776, "field along b": -2.51, "field along c": -1.44, "mean": -1.57}, "equal_relaxation_times": {"field along a": 0.217, "field along b": -1.17, "field along c": -0.645, "mean": -0.534}}, "r²SCAN with spin–orbit coupling": {"equal_mean_free_paths": {"field along a": -0.576, "field along b": -2.88, "field along c": -1.4, "mean": -1.62}, "equal_relaxation_times": {"field along a": 0.057, "field along b": -1.42, "field along c": -0.737, "mean": -0.699}}}, "its_mean_for_equal_paths": {"sign": "All 5 methods with a value have it negative, though they share that assumption.", "range_across_methods_1e-10_m3_C": 0.13, "as_percent_of_their_mean_size": 8.2}, "from_that_mean": {"r²SCAN": {"sign": "as of electrons", "Hall_density_1e22_per_cm3": 3.87, "Hall_density_per_atom": 0.863, "Hall_mobility_for_each_nm_of_path_cm2_V_s": 1.04}, "PBEsol": {"sign": "as of electrons", "Hall_density_1e22_per_cm3": 4.18, "Hall_density_per_atom": 0.932, "Hall_mobility_for_each_nm_of_path_cm2_V_s": 0.956}, "LAK": {"sign": "as of electrons", "Hall_density_1e22_per_cm3": 3.83, "Hall_density_per_atom": 0.856, "Hall_mobility_for_each_nm_of_path_cm2_V_s": 1.06}, "HSE06": {"sign": "as of electrons", "Hall_density_1e22_per_cm3": 3.97, "Hall_density_per_atom": 0.885, "Hall_mobility_for_each_nm_of_path_cm2_V_s": 1.05}, "r²SCAN with spin–orbit coupling": {"sign": "as of electrons", "Hall_density_1e22_per_cm3": 3.85, "Hall_density_per_atom": 0.86, "Hall_mobility_for_each_nm_of_path_cm2_V_s": 1.03}}, "by_band_in_r²SCAN_for_equal_paths": {"about": "The bands near the Fermi level, upwards in energy, but for those with next to no part. Two that a screw axis sticks together on a face of the zone count as one.", "bands": [{"percent_of_the_conductivity": 46.1, "part_of_the_mean_Hall_coefficient_1e-10_m3_C": 2.1}, {"percent_of_the_conductivity": 46.6, "part_of_the_mean_Hall_coefficient_1e-10_m3_C": -2.1}, {"percent_of_the_conductivity": 7.3, "part_of_the_mean_Hall_coefficient_1e-10_m3_C": -1.62}]}, "magnetoresistance": {"about": "The rise of the resistivity in a field, in % and to no finer than 0.001, for equal paths. It depends only on the field times the path. A mean is over fields and currents along x, y and z. These values have no lab check.", "transverse_mean": {"r²SCAN": {"100 T nm": 3.3, "1000 T nm": 62.0}, "PBEsol": {"100 T nm": 3.4, "1000 T nm": 63.0}, "LAK": {"100 T nm": 3.5, "1000 T nm": 64.0}, "HSE06": {"100 T nm": 3.5, "1000 T nm": 64.0}, "r²SCAN with spin–orbit coupling": {"100 T nm": 4.5, "1000 T nm": 82.0}}, "longitudinal_mean": {"r²SCAN": {"100 T nm": 1.7, "1000 T nm": 25.0}, "PBEsol": {"100 T nm": 1.8, "1000 T nm": 26.0}, "LAK": {"100 T nm": 1.8, "1000 T nm": 27.0}, "HSE06": {"100 T nm": 1.9, "1000 T nm": 28.0}, "r²SCAN with spin–orbit coupling": {"100 T nm": 1.6, "1000 T nm": 20.0}}, "in_r²SCAN_at_100_T_nm": {"field along x": {"current along x": 1.7, "current along y": 3.0, "current along z": 4.6}, "field along y": {"current along x": 2.2, "current along y": 1.5, "current along z": 3.4}, "field along z": {"current along x": 2.7, "current along y": 4.1, "current along z": 1.8}}}, "Fermi_surface": {"r²SCAN": {"rho_lambda_1e-16_ohm_m2": {"along a": 17.2, "along b": 14.4, "along c": 15.3, "mean": 15.6}, "mean_speed_1e5_m_s": 7.18, "ballistic_conductance_1e15_S_m2": {"(001)": 0.477, "(100)": 0.439, "(010)": 0.467, "(110)": 0.501, "(101)": 0.451, "(011)": 0.49, "(111)": 0.502}}, "PBEsol": {"rho_lambda_1e-16_ohm_m2": {"along a": 16.9, "along b": 14.3, "along c": 15.8, "mean": 15.6}, "mean_speed_1e5_m_s": 6.86, "ballistic_conductance_1e15_S_m2": {"(001)": 0.467, "(100)": 0.442, "(010)": 0.468, "(110)": 0.503, "(101)": 0.448, "(011)": 0.488, "(111)": 0.501}}, "LAK": {"rho_lambda_1e-16_ohm_m2": {"along a": 16.8, "along b": 13.8, "along c": 15.7, "mean": 15.3}, "mean_speed_1e5_m_s": 7.26, "ballistic_conductance_1e15_S_m2": {"(001)": 0.475, "(100)": 0.448, "(010)": 0.484, "(110)": 0.517, "(101)": 0.454, "(011)": 0.502, "(111)": 0.513}}, "HSE06": {"rho_lambda_1e-16_ohm_m2": {"along a": 16.4, "along b": 13.8, "along c": 15.0, "mean": 15.0}, "mean_speed_1e5_m_s": 8.4, "ballistic_conductance_1e15_S_m2": {"(001)": 0.492, "(100)": 0.462, "(010)": 0.489, "(110)": 0.523, "(101)": 0.468, "(011)": 0.512, "(111)": 0.523}}, "r²SCAN with spin–orbit coupling": {"rho_lambda_1e-16_ohm_m2": {"along a": 17.3, "along b": 14.5, "along c": 15.6, "mean": 15.7}, "mean_speed_1e5_m_s": 7.09, "ballistic_conductance_1e15_S_m2": {"(001)": 0.468, "(100)": 0.435, "(010)": 0.462, "(110)": 0.496, "(101)": 0.445, "(011)": 0.485, "(111)": 0.497}}}, "at_0_K": {"Hall_coefficient_1e-10_m3_C": {"r²SCAN": {"equal_mean_free_paths": {"field along a": -0.439, "field along b": -2.65, "field along c": -1.6, "mean": -1.56}, "equal_relaxation_times": {"field along a": 0.341, "field along b": -1.34, "field along c": -0.869, "mean": -0.624}}}, "largest_change_of_a_component_with_finer_meshes_and_sheets_in_r²SCAN": {"equal_mean_free_paths": {"1e-10_m3_C": 0.017, "percent_of_the_largest_component": 0.7}, "equal_relaxation_times": {"1e-10_m3_C": 0.005, "percent_of_the_largest_component": 0.3}}}, "copper_calculated_likewise": {"Hall_coefficient_at_295_K_1e-10_m3_C": {"with_the_phonons'_scattering": {"r²SCAN": -0.399, "PBEsol": -0.389, "RPBE": -0.477}, "equal_mean_free_paths": {"r²SCAN": -0.357, "PBEsol": -0.358, "LAK": -0.35, "HSE06": -0.375}, "equal_relaxation_times": {"r²SCAN": -0.452, "PBEsol": -0.453, "LAK": -0.444, "HSE06": -0.472}}, "transverse_magnetoresistance_at_100_T_nm_percent": {"r²SCAN": 0.027, "PBEsol": 0.027, "LAK": 0.027, "HSE06": 0.028}}, "structure_in_r²SCAN": {"conventional_cell": {"lengths_A": [7.2825, 4.3103, 8.5293], "angles_deg": [90.0, 90.0, 90.0]}, "primitive_vectors_A": [[7.2825, 0.0, 0.0], [0.0, 4.3103, 0.0], [0.0, 0.0, 8.5293]], "fractional_sites": [["Ca", 0.0334, 0.25, 0.1792], ["Ca", 0.4666, 0.75, 0.6792], ["Ca", 0.9666, 0.75, 0.8208], ["Ca", 0.5334, 0.25, 0.3208], ["Pd", 0.2624, 0.25, 0.8717], ["Pd", 0.2376, 0.75, 0.3717], ["Pd", 0.7376, 0.75, 0.1283], ["Pd", 0.7624, 0.25, 0.6283], ["Cd", 0.1432, 0.25, 0.5629], ["Cd", 0.3568, 0.75, 0.0629], ["Cd", 0.8568, 0.75, 0.4371], ["Cd", 0.6432, 0.25, 0.9371]]}, "notes_on_the_results": {"doubts": ["For a field along at least one axis, the Hall coefficient's sign depends on the scattering."]}, "run_times": ["r²SCAN relaxation of the crystal, with a search for lower electronic states, in our DFT code (12 atoms): 238 s on 32 vCPUs (Intel Xeon).", "r²SCAN Fermi sheets at 295 K, with their orbits in a magnetic field, in our DFT code, in which at least one calculation stopped for want of memory: 140 s on 16 vCPUs (AMD EPYC).", "r²SCAN Fermi sheets at 295 K, with their orbits in a magnetic field, in our DFT code (12 atoms): 89 s on 16 vCPUs (Intel Xeon).", "r²SCAN Fermi sheets at 0 K, with their orbits in a magnetic field, in our DFT code, 2 runs (12 atoms): 68 to 185 s each on 16 vCPUs (AMD EPYC, AMD EPYC 9755).", "PBEsol Fermi sheets at 295 K, with their orbits in a magnetic field, in our DFT code, in which at least one calculation stopped for want of memory: 240 s on 16 vCPUs (Intel Xeon).", "PBEsol Fermi sheets at 295 K, with their orbits in a magnetic field, in our DFT code (12 atoms): 134 s on 16 vCPUs (Intel Xeon).", "LAK Fermi sheets at 295 K, with their orbits in a magnetic field, in our DFT code, in which at least one calculation stopped for want of memory: 198 s on 16 vCPUs (Intel Xeon).", "LAK Fermi sheets at 295 K, with their orbits in a magnetic field, in our DFT code (12 atoms): 91 s on 16 vCPUs (AMD EPYC).", "HSE06 Fermi sheets at 295 K, with their orbits in a magnetic field, in our DFT code, in which at least one calculation stopped for want of memory: 765 s on 16 vCPUs (Intel Xeon).", "HSE06 Fermi sheets at 295 K, with their orbits in a magnetic field, in our DFT code (12 atoms): 103 s on 16 vCPUs (AMD EPYC).", "r²SCAN with spin–orbit coupling Fermi sheets at 295 K, with their orbits in a magnetic field, in our DFT code, in which at least one calculation stopped for want of memory: 509 s on 16 vCPUs (AMD EPYC).", "r²SCAN with spin–orbit coupling Fermi sheets at 295 K, with their orbits in a magnetic field, in our DFT code (12 atoms): 292 s on 16 vCPUs (Intel Xeon).", "r²SCAN Fermi sheets at 295 K, for the sum over their triangles, in our DFT code (12 atoms): 115 s on 16 vCPUs (Intel Xeon).", "PBEsol Fermi sheets at 295 K, for the sum over their triangles, in our DFT code (12 atoms): 39 s on 16 vCPUs (AMD EPYC).", "LAK Fermi sheets at 295 K, for the sum over their triangles, in our DFT code (12 atoms): 112 s on 16 vCPUs (Intel Xeon).", "HSE06 Fermi sheets at 295 K, for the sum over their triangles, in our DFT code (12 atoms): 187 s on 16 vCPUs (Intel Xeon).", "r²SCAN with spin–orbit coupling Fermi sheets at 295 K, for the sum over their triangles, in our DFT code (12 atoms): 174 s on 16 vCPUs (AMD EPYC)."]}